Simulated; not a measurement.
{"formula": "HfFeGa2", "space_group": "Pnma", "property": "relaxed structure and formation energy", "method": {"name": "r²SCAN", "program": "dft", "known_error": "On magnetic metals in our tests, it missed measured formation enthalpies by 0.08 eV per atom and volumes by 2% on average. Its competing phases and elements may have used any of our builds. Put on one zero, their energies agreed within 0.13 meV per atom in nine of ten, but about one magnetic run in fifty ended in another state."}, "notes": ["A learned potential took the relaxation's first steps, and DFT finished it. No distortion of lower symmetry was looked for, except any that an order of spins or orbitals brings, so the crystal may be unstable against one.", "The values with spin–orbit coupling rest on a further run, with no atom moved and the spins started along c. All the others leave it out.", "The hull is built from a list of measured and predicted phases of these elements, in the same method. Most of those were relaxed by a learned potential and then loosely by DFT, which in a few left the potential's cell as it was.", "In our tests the cohesive energies of 22 transition metals missed by 0.4 eV per atom on average, and a compound carries its elements' errors in proportion.", "The states at the Fermi level are averaged over about 0.1 eV.", "A label such as Hf1 counts that element's sites, in the structure's order.", "The formation energy is relative to hcp Hf, ferromagnetic bcc Fe and α-Ga.", "Our list of phases has no other structure of this formula, so none was compared.", "r²SCAN puts the magnetic metals Cr, Fe and Co too low in energy beside many of their compounds, so one that has been made can seem unstable, most of all where that element is among its competing phases. In our tests, the formation energies of CoSb, Co₂P, Zr₂Co, HfCo₂, FeGe, FeSi and Cr₃Si lay about 0.1 to 0.2 eV per atom above measured ones, but those of Pt's alloys with Cr or Fe (CrPt₃, FePt, FePt₃ and Fe₃Pt) lay about as far below.", "r²SCAN can give a metal moments that are too large, or that the real one lacks, and can choose the wrong order."], "caution": "Some of these results are doubtful; see the notes after them.", "structure": {"cell": {"a": 9.828, "b": 8.416, "c": 8.928}, "sites": [["Hf", "4c", 0.1798, 0.25, 0.1611], ["Hf", "8d", 0.0455, 0.5277, 0.6697], ["Fe", "4a", 0, 0, 0], ["Fe", "8d", 0.2471, 0.0017, 0.9187], ["Ga", "4c", 0.0942, 0.25, 0.8562], ["Ga", "4c", 0.1308, 0.25, 0.4834], ["Ga", "4c", 0.3816, 0.25, 0.9317], ["Ga", "4c", 0.3942, 0.25, 0.3889], ["Ga", "8d", 0.1834, 0.5831, 0.1701]], "relaxed_in": "r²SCAN", "before_relaxation": {"source": "a measured one from the Crystallography Open Database", "space_group": "Pnma", "cell": {"a": 9.901, "b": 8.409, "c": 8.934}, "sites": [["Hf", "4c", 0.172, 0.25, 0.165], ["Hf", "8d", 0.0436, 0.5267, 0.665], ["Fe", "4a", 0, 0, 0], ["Fe", "8d", 0.244, 0, 0.925], ["Ga", "4c", 0.098, 0.25, 0.86], ["Ga", "4c", 0.126, 0.25, 0.489], ["Ga", "4c", 0.38, 0.25, 0.9197], ["Ga", "4c", 0.388, 0.25, 0.4], ["Ga", "8d", 0.178, 0.576, 0.177]]}}, "values": {"formation_energy_eV_per_atom": -0.403, "energy_above_hull_meV_per_atom": 3, "cohesive_energy_eV_per_atom": 4.58, "band_gap_eV": 0.0, "states_at_fermi_level_per_eV_per_atom": 0.45, "unenhanced_sommerfeld_coefficient_mJ_per_K2_per_mol_of_atoms": 1.06, "density_g_per_cm3": 10.09, "volume_Å3_per_atom": 15.38, "magnetic_order": "antiferromagnetic", "kind_of_order_is_decided_in_this_method": true, "net_moment_μB_per_formula_unit": 0.0, "formation_energy_with_spin_orbit_eV_per_atom": -0.404, "band_gap_with_spin_orbit_eV": 0.0, "states_at_fermi_level_with_spin_orbit_per_eV_per_atom": 0.45, "dimensions_of_bonding": 3, "is_polar": false, "nearest_neighbours_Å": {"Fe–Ga": 2.42, "Hf–Ga": 2.77}, "neighbours": {"Hf1": "7 Ga at 2.80 to 2.93 Å, 6 Fe (2 at 3.08, 2 at 3.10 and 2 at 3.21 Å) and 4 Hf (2 at 3.27 and 2 at 3.29 Å)", "Hf2": "8 Ga at 2.77 to 2.99 Å, 4 Fe (2 at 2.99, 1 at 3.04 and 1 at 3.05 Å) and 3 Hf (1 at 3.19, 1 at 3.27 and 1 at 3.29 Å)", "Fe1": "6 Ga (2 at 2.46, 2 at 2.55 and 2 at 2.63 Å), 2 Fe at 2.53 Å and 4 Hf (2 at 2.99 and 2 at 3.10 Å) [icosahedron]", "Fe2": "6 Ga at 2.42 to 2.63 Å, 1 Fe at 2.53 Å and 5 Hf at 2.99 to 3.21 Å [icosahedron]", "Ga1": "4 Fe at 2.63 Å, 3 Hf (1 at 2.85 and 2 at 2.91 Å) and 8 Ga at 2.90 to 3.35 Å", "Ga2": "2 Fe at 2.50 Å, 4 Ga (1 at 2.56, 1 at 2.72 and 2 at 2.84 Å) and 5 Hf (2 at 2.89, 1 at 2.92 and 2 at 2.99 Å)", "Ga3": "2 Fe at 2.48 Å, 5 Ga (4 at 2.56 to 2.90 and 1 at 3.31 Å) and 5 Hf (1 at 2.85, 2 at 2.92 and 2 at 2.98 Å) [distorted icosahedron]", "Ga4": "4 Fe at 2.55 Å, 4 Ga (1 at 2.72, 2 at 2.98 and 1 at 3.01 Å) and 4 Hf (2 at 2.77, 1 at 2.84 and 1 at 2.93 Å) [distorted icosahedron]", "Ga5": "3 Fe (1 at 2.42, 1 at 2.44 and 1 at 2.46 Å), 6 Ga at 2.80 to 3.08 Å and 3 Hf (1 at 2.80 and 2 at 2.82 Å) [distorted icosahedron]"}, "lowest_mixture_of_other_formulas": [{"formula": "Hf2Ga3", "space_group": "Fdd2", "share_of_atoms": 0.583, "formation_energy_eV_per_atom": -0.561, "structure_is_from": "the Materials Project"}, {"formula": "HfFe6Ga6", "space_group": "Immm", "share_of_atoms": 0.217, "formation_energy_eV_per_atom": -0.246, "structure_is_from": "the Materials Project"}, {"formula": "Fe3Ga", "space_group": "Pm-3m", "share_of_atoms": 0.2, "formation_energy_eV_per_atom": -0.126, "structure_is_from": "the Materials Project"}], "energy_above_that_mixture_meV_per_atom": 3}, "measured": ["Measured at an unlisted temperature: a = 9.901 Å, b = 8.409 Å and c = 8.934 Å (Dopovidi Akademii Nauk Ukrains'koi RSR, Seriya A: Fiziko-Matematichni Ta Tekhnichni Nauki 49, 70, 1987; COD 1524864). The relaxed volume is 0.7% smaller. In the measured cell, the relaxed fractional coordinates put every atom within 0.12 Å of its measured place. One Ga atom's 4 nearest Ga in the measured crystal lie at a mean of 2.69 Å, and in the relaxed one the same atoms lie at a mean of 2.77 Å. Either the calculation or the measurement may be at fault, since published coordinates are often much less sure than the cell.", "Measured: volume 15.50 Å³/atom (diffraction)."], "notes_on_the_results": {"notes": ["The relaxed crystal is itself among the listed phases, and the Materials Project or the COD lists a sample in its space group.", "In its magnetic order, a distortion shifts atoms by up to 0.02 Å, which is averaged out in the structure that is given."]}, "run_times": {"relaxation_and_ground_state": ["The learned potential PET-OMat, first guess at the structure, which DFT may not use (48 atoms): 18 s on 4 vCPUs (Intel Xeon).", "r²SCAN single point, 66 runs: from 25 s (48 atoms, 72 k-points, light settings) to 14 min (48 atoms, 72 k-points, spin-polarised, light settings) on 16 vCPUs, summing to 2.8 h.", "r²SCAN relaxation, 3 runs (spin-polarised): from 91 s (48 atoms, 54 k-points, 5 steps) to 6.2 min (96 atoms, 32 k-points, 5 steps) on 16 vCPUs (AMD EPYC), summing to 9.7 min.", "r²SCAN single point with band energies (96 atoms, 64 k-points, bands at 84 k-points, spin-polarised): 13 min on 16 vCPUs (AMD EPYC).", "r²SCAN single point with density of states (96 atoms, 18 k-points, 144-point k-mesh for the density of states, spin-polarised): 4.7 min on 16 vCPUs (AMD EPYC).", "r²SCAN+SOC single point with density of states (96 atoms, 18 k-points, 144-point k-mesh for the density of states): 34 min on 16 vCPUs (AMD EPYC).", "Together these used 61 vCPU-hours."]}}